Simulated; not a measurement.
{"compound": "Zn(C10H22N2)Cl2", "formula": "C10H22Cl2N2Zn", "g_per_mol": 306.6, "ligands_with_charges_guessed_from_their_bond_lengths": {"C10H22N2": "CN(C)C1CCCCC1N(C)C, bound by 2 N", "Cl": "[Cl-], bound by 1 Cl"}, "crystal": "The start is a measured structure (at 293 K, Lee et al., 2007, doi:10.1107/S1600536807042675; COD 2215657). Some of its sites were disordered, and only one of each was kept. As it's used here, it's in P2_1/c and is made of molecules, with 4 C10H22Cl2N2Zn in a primitive cell.", "method": "Plane-wave PAW DFT in VASP 6.6.1, at 520 eV, without spin–orbit coupling. rev-vdW-DF2 relaxed the crystal, with its cell and in its starting symmetry unless a mode at Γ proved clearly unstable, and the free molecule. r²SCAN-D4, r²SCAN+rVV10 and, in all but the dearest crystals, PBE0-D4 are single points on those structures. The compound is taken to stay this crystal and to evaporate whole: melting, other crystal forms, the loss of a ligand and decomposition weren't calculated, so a value doesn't show that it can be sublimed. Each molecule is in a cube that keeps it over 9 Å from its images, with a dipole correction. The crystal's k-mesh is 2×2×1 for its energies, in a primitive cell of 7.9×12.9×14.5 Å, and repeats over at least 10.5 Å for its relaxation. PBE0's exact exchange is cut off at 7 Å in both phases. No larger or smaller molecule was tried in the vapour. Its vibrations weren't calculated, so it has no vapour pressure, and the crystal's stability is untested.", "known_errors": ["In a check against measurements, rev-vdW-DF2 met our marks for enthalpies and temperatures, but missed our mark for changes between like compounds. They're mostly halides, carbonyls, cyclopentadienyls and β-diketonates, with no amide or alkoxide. Some vibrations, single points and gases' shapes were redone after its first scores.", "On 69 measured crystals the enthalpy's mean error was 13% in rev-vdW-DF2, 13% in r²SCAN-D4, 19% in r²SCAN+rVV10 and 11% in PBE0-D4, with biases of +8%, +3%, +17% and +3%. Part of that is the measurements', as two of one compound differ by 13% on average, in the 39 that have several. In rev-vdW-DF2 the change between 92 like pairs was off by 14 kJ/mol (81% of its mean size), with the right sign in 40 of the 53 changes of 10 kJ/mol or more.", "On 29, the kelvins at which a measured pressure is reached were off by 8%, 12%, 8% and 12%, in that order of methods, and the pressures by a mean 1.0, 1.6, 1.0 and 1.7 powers of ten. For the 16 metal-organics, hypothetical packings included, log10 of the calculated pressure over the measured one averaged +1.2, +1.9, +0.1 and +2.4, and 9 M(acac)3's entropies of sublimation were 12 to 20% too high, which r²SCAN+rVV10's high enthalpies offset.", "Hypothetical packings were off by 24% in 25 enthalpies and 15% in 6 temperatures, in rev-vdW-DF2. The worst temperature, ZrBr4's, was off by -44%.", "A second DFT program, our DFT code, repeated 44 early crystals' static energies on the same structures. It differed by a mean 1.5% in r²SCAN+rVV10, but was always lower in rev-vdW-DF2: by 4 to 7% for compounds with carbon, and by up to 18% for halides.", "In small crystals, 680 eV (six tested) or finer grids (five) moved the static energies by 0.6% at most. Another 3 Å on the least vacuum and the mesh's least repeat (eleven) moved them by up to 0.3%, or 2% in SbI3. A larger cell for the vibrations moved six crystals' entropies by up to 1.6%, and their lowest optical modes by up to 7%, but in 39 whose first cell had forces of over 0.04 eV/Å it moved the entropy by up to 6%, and in 17 of those a low mode by 10 to 58%. ", "For a random 30 early molecules of over 35 atoms, a longer search of the gas's shapes, from another seed, gained at most 0.6 kJ/mol (0.3% of the static energy). "], "spin": {"net_unpaired_electrons": "0", "about": "No other spin of the crystal's own molecule was calculated."}, "sublimation": [{"change": "Zn(C10H22N2)Cl2, crystal → Zn(C10H22N2)Cl2, gas", "static_energy_kJ_per_mol": {"rev-vdW-DF2": 140.7, "r²SCAN-D4": 129.9, "r²SCAN+rVV10": 143.7, "PBE0-D4": 128.5, "range": "15.2 kJ/mol, 11% of their mean size"}, "enthalpy_at_298_K_kJ_per_mol_guessed_as_2RT_less": {"rev-vdW-DF2": 135.8, "r²SCAN-D4": 125.0, "r²SCAN+rVV10": 138.8, "PBE0-D4": 123.5, "range": "15.3 kJ/mol, 12% of their mean size"}}], "parts_of_the_first_static_energy_kJ_per_mol": {"parting_the_rigid_molecules_in_rev-vdW-DF2": 151.6, "their_relaxing_in_the_gas_in_rev-vdW-DF2": -10.9, "the_D4_term_of_r²SCAN-D4": 57.0, "the_D4_term_of_PBE0-D4": 92.6}, "in_rev-vdW-DF2": {"mean_bonds_Å": {"measured": {"Zn–Cl": 2.209, "Zn–N": 2.08}, "relaxed_crystal": {"Zn–Cl": 2.234, "Zn–N": 2.097}, "gas": {"Zn–Cl": 2.196, "Zn–N": 2.16}}, "crystal": {"density_g_per_cm3": 1.448, "short_contacts_between_molecules_Å": {"Cl···H": 2.53, "H···H": 2.08, "C···H": 2.78, "Zn···C": 4.04}, "space_group": "P2_1/c", "hall_symbol": "-P 2ybc", "cell_Å_and_degrees": [7.879, 14.454, 12.996, 90.0, 108.113, 90.0], "fractional_sites": "Zn 0.6872 0.8575 0.9323; Cl 0.8779 0.9150 0.0847; Cl 0.4788 0.7621 0.9536; N 0.8211 0.8064 0.8277; N 0.5931 0.9652 0.8208; C 0.8342 0.9288 0.5630; C 0.8004 0.0272 0.5948; C 0.8971 0.8670 0.6634; C 0.6608 0.0258 0.6544; C 0.7679 0.7092 0.7993; C 0.0162 0.8103 0.8846; C 0.4053 0.9471 0.7556; C 0.6041 0.0538 0.8800; C 0.7626 0.8662 0.7275; C 0.7221 0.9653 0.7562; H 0.9360 0.9283 0.5207; H 0.7100 0.8999 0.5066; H 0.7539 0.0726 0.5231; H 0.9260 0.0576 0.6481; H 0.0264 0.8938 0.7156; H 0.9194 0.7955 0.6406; H 0.6328 0.0969 0.6753; H 0.5349 0.9979 0.5988; H 0.6217 0.7053 0.7663; H 0.8109 0.6670 0.8733; H 0.8277 0.6815 0.7394; H 0.0437 0.7750 0.9631; H 0.0600 0.8826 0.9005; H 0.0932 0.7758 0.8379; H 0.3495 0.0047 0.6992; H 0.3257 0.9398 0.8112; H 0.3955 0.8825 0.7094; H 0.5693 0.1130 0.8238; H 0.7402 0.0631 0.9352; H 0.5091 0.0524 0.9264; H 0.6377 0.8346 0.6751; H 0.8464 0.9950 0.8114"}, "gas": {"Zn(C10H22N2)Cl2": {"search": "The learned potential OrbMol-v2 relaxed 16 shaken starts, with any groups turned, and no other isomer tried. DFT relaxed the shape that it has in the crystal's start, and the potential's lowest. They ended within 0.3 kJ/mol.", "ligand_atoms_at_bonding_distance": "Zn has 2 Cl and 2 N", "dipole_D": 9.55, "structure_Å": "Zn -0.526 0.900 0.825; Cl -0.930 0.191 2.864; Cl -0.871 2.888 -0.041; N -1.237 -0.578 -0.581; N 1.444 0.223 0.256; C 1.002 -2.673 -2.979; C 2.208 -2.817 -2.052; C -0.234 -2.286 -2.166; C 2.450 -1.504 -1.307; C -2.267 0.040 -1.444; C -1.843 -1.689 0.186; C 2.079 1.285 -0.557; C 2.244 -0.001 1.479; C -0.032 -0.980 -1.380; C 1.225 -1.061 -0.490; H 0.810 -3.611 -3.523; H 1.212 -1.900 -3.741; H 3.110 -3.093 -2.621; H 2.024 -3.634 -1.331; H -0.449 -3.106 -1.461; H -1.114 -2.189 -2.823; H 3.325 -1.592 -0.642; H 2.691 -0.727 -2.053; H -2.653 -0.676 -2.192; H -1.846 0.923 -1.943; H -3.102 0.376 -0.814; H -2.577 -1.269 0.886; H -1.081 -2.201 0.788; H -2.345 -2.415 -0.477; H 2.014 2.231 -0.004; H 1.534 1.425 -1.499; H 3.138 1.058 -0.767; H 3.260 -0.363 1.240; H 1.728 -0.719 2.129; H 2.328 0.948 2.027; H 0.120 -0.159 -2.105; H 1.036 -1.820 0.292"}}}, "run_times": ["r²SCAN single point on a molecule, to choose its spin, in VASP (37 atoms): 141 s on 16 vCPUs (AMD EPYC).", "rev-vdW-DF2 relaxation of a crystal and its cell in VASP (148 atoms): 1,414 s on 16 vCPUs (AMD EPYC).", "single points on a crystal, up to r²SCAN+rVV10, in VASP (148 atoms): 835 s on 16 vCPUs (AMD EPYC).", "single points on a crystal, up to PBE0, in VASP (148 atoms): 5,327 s on 32 vCPUs (AMD EPYC).", "rev-vdW-DF2 single point on a molecule in its crystal's shape, in VASP (37 atoms): 96 s on 16 vCPUs (AMD EPYC).", "a search of a molecule's shapes, with the learned potential OrbMol-v2 (37 atoms): 41 s on 8 vCPUs (AMD EPYC).", "rev-vdW-DF2 relaxation of a molecule in VASP, 2 runs (37 atoms): 250 to 535 s each on 16 vCPUs (AMD EPYC, Intel Xeon).", "single points on a molecule, up to r²SCAN+rVV10, in VASP (37 atoms): 623 s on 16 vCPUs (AMD EPYC).", "single points on a molecule, up to PBE0, in VASP (37 atoms): 234 s on 16 vCPUs (AMD EPYC)."]}